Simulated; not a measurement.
{"formula": "Pt3Si4", "space_group": "C2/m", "property": "orbital make-up of the electronic states", "method": {"name": "r²SCAN, with Löwdin's projections of the states", "program": "our DFT code", "known_error": "In our tests on 61 crystals, our DFT code and VASP agreed within 0.05 eV on a centre and 1 point on a share nine times in ten, but another choice of orbitals often changes a share by 10 to 60% of itself, and typically moves a centre by 0.1 eV, or by 0.3 for an early metal's d and 0.7 for a metal's p."}, "notes": ["Our DFT code projects the states on free atoms' orbitals, made orthogonal by Löwdin's method, and our own script averages over energy, so counts and shares are approximate.", "A shell's centre is the mean energy of the middle 80% of its filled states, over all its element's atoms, and its marks are the means around their 10% and 90% points. Its count includes its share of the bonds, so a formally empty shell has one too.", "Energies are from the Fermi level, and states are counted down to −12 eV, or −17 for Si 3p. A shell may have gaps between its marks, so its centre is a mean and needn't be a level. Weight in a distant band can pull a mark far out, and the centre too.", "Densities of states are of both spins, and are converged to about 5%, except beside narrow peaks and in dips. Those at the Fermi level are averaged over about 0.1 eV, so beside a steep edge they take in its tail.", "The rest of the states lies in shells that aren't named, such as most elements' outer s, or in no orbital, as between the atoms. Most metals' empty p shells aren't projected on, so their neighbours' counts and shares take in part of that weight.", "These states are calculated without spin–orbit coupling, which would split Pt 5d."], "structure": {"cell": {"a": 6.71, "b": 3.838, "c": 8.921, "beta": 103.11}, "sites": [["Pt", "2a", 0, 0, 0], ["Pt", "4i", 0.1215, 0, 0.3087], ["Si", "4i", 0.1839, 0, 0.5875], ["Si", "4i", 0.3812, 0, 0.1399]], "relaxed_in": "r²SCAN", "starting_structure": "a calculated one from the Alexandria database"}, "values": {"filled_shells": {"Pt 5d": {"electrons_per_atom": 8.9, "centre_eV": -4.93, "lower_mark_eV": -7.4, "upper_mark_eV": -2.6}, "Si 3p": {"electrons_per_atom": 2.7, "centre_eV": -4.71, "lower_mark_eV": -8.9, "upper_mark_eV": -1.0}}, "states_at_the_fermi_level_per_eV_per_atom": 0.3, "mean_states_per_eV_per_atom_in_ranges_from_the_fermi_level": {"−1.5 to 0 eV": 0.3, "−0.3 to 0 eV": 0.3, "0 to 0.3 eV": 0.31, "0 to 1.5 eV": 0.27}, "shares_at_the_fermi_level_percent": {"Si 3p": 50, "Pt 5d": 28, "the rest": 22}, "states_at_the_fermi_level_per_eV_per_atom_of_its_element": {"Pt 5d": 0.19, "Si 3p": 0.26}}, "ground_state": {"method": "r²SCAN", "program": "our DFT code", "energy_above_hull_meV_per_atom": 53, "magnetic_order": "none"}, "notes_on_the_results": {"notes": ["Within 1.5 eV of the Fermi level the density of states, per eV and atom and averaged over about 0.1 eV, is highest (0.36) at the upper end of that range. Within 1.5 eV of the Fermi level it is lowest (0.21) at +1.00 eV."]}, "run_times": {"this_property": ["Our DFT code, r²SCAN single point with density of states (7 atoms, 484 k-points, 3,200-point k-mesh for the density of states): 12 s on 16 vCPUs (AMD EPYC)."]}}